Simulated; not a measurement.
{"formula": "BaCuP", "space_group": "P6_3/mmc", "property": "Seebeck coefficient against doping and temperature", "of": {"carriers": "electrons"}, "method": {"name": "Boltzmann equation at a constant relaxation time, on r²SCAN's bands with spin–orbit coupling", "program": "The DFT code and BoltzTraP2 26.3.1", "known_error": "In our tests on six undoped semimetals at 300 K, it had the wrong sign in four, and missed the measured coefficients by 9 to 177 μV/K. In later tests with the DFT code on ScAs and WSi₂, whose bands overlap by over 1 eV, it had the right signs, and missed their small coefficients by up to 7 μV/K. Our only test on a doped crystal whose bands overlap by over 0.1 eV in r²SCAN was Cu₃SbSe₄, which is really a semiconductor, and there it missed measured coefficients by up to 340 μV/K. Our checks add no k-points between the lines that a note describes, so a value can occasionally be off by several times what they show, above all where many bands cross near an edge, as in a supercell."}, "notes": ["Each mass is that of one parabolic band with as many electrons and the same conductivity or Seebeck coefficient. Those are of the electrons alone, and count the undoped crystal's own among them.", "The values without an axis are for grains of all orientations side by side.", "While one sign of carrier conducts, the coefficient depends on how the relaxation time changes with energy, and not on its length. The second set of values has scattering in proportion to the density of states, which in doped crystals missed measurements by more, nearly always falling short, and sometimes had the wrong sign. Among undoped semimetals it had the measured sign in CoSi, NbP, NbAs, TaAs and ScAs, but on r²SCAN's bands not in Fe₂VAl.", "Doping only moves the Fermi level in the static crystal's bands, which is crude at 10²¹ per cm³. Phonon drag and polarons are left out, and whether the crystal can be so doped or so heated isn't calculated."], "caution": "Some of these results are doubtful; see the notes after them.", "structure": {"cell": {"a": 4.189, "c": 9.21}, "sites": [["Ba", "2a", 0, 0, 0], ["Cu", "2c", "1/3", "2/3", 0.25], ["P", "2d", "1/3", "2/3", 0.75]], "relaxed_in": "r²SCAN", "starting_structure": "a calculated one from the Materials Project"}, "values": {"net_doping_per_cm3": [1e+18, 1e+19, 1e+20, 1e+21], "seebeck_coefficient_microvolt_per_K": {"300 K": [-1, -1, -3, -19], "600 K": [0, -1, -5, -34], "900 K": [2, 1, -5, -45]}, "seebeck_coefficient_with_scattering_by_density_of_states_microvolt_per_K": {"300 K": [2, 2, 1, -6], "600 K": [3, 3, 2, -5], "900 K": [4, 4, 3, -1]}, "seebeck_coefficient_by_axis_microvolt_per_K": {"a": {"300 K": [6, 5, 3, -18], "600 K": [12, 12, 7, -32], "900 K": [18, 17, 11, -41]}, "c": {"300 K": [-36, -36, -34, -22], "600 K": [-67, -67, -64, -41], "900 K": [-89, -89, -86, -57]}}, "conductivity_over_relaxation_time_1e18_per_ohm_m_s": {"300 K": [39, 39, 39, 52], "600 K": [41, 41, 41, 53], "900 K": [45, 45, 45, 55]}, "conductivity_over_relaxation_time_by_axis_1e18_per_ohm_m_s": {"a": {"300 K": [49, 49, 48, 58], "600 K": [52, 52, 51, 60], "900 K": [57, 57, 56, 63]}, "c": {"300 K": [19, 19, 21, 41], "600 K": [19, 20, 21, 40], "900 K": [20, 21, 22, 39]}}, "undoped_seebeck_coefficient_microvolt_per_K": {"300 K": -1, "600 K": 0, "900 K": 2}, "undoped_seebeck_coefficient_with_scattering_by_density_of_states_microvolt_per_K": {"300 K": 2, "600 K": 3, "900 K": 4}, "undoped_seebeck_coefficient_by_axis_microvolt_per_K": {"a": {"300 K": 6, "600 K": 12, "900 K": 18}, "c": {"300 K": -36, "600 K": -67, "900 K": -89}}, "undoped_conductivity_over_relaxation_time_1e18_per_ohm_m_s": {"300 K": 39, "600 K": 41, "900 K": 45}, "undoped_conductivity_over_relaxation_time_by_axis_1e18_per_ohm_m_s": {"a": {"300 K": 49, "600 K": 52, "900 K": 57}, "c": {"300 K": 19, "600 K": 19, "900 K": 20}}, "undoped_carriers_of_each_sign_per_cm3": {"300 K": 2.7e+20, "600 K": 3.1e+20, "900 K": 3.7e+20}, "fermi_level_above_the_conduction_band_bottom_eV": {"300 K": [0.19, 0.19, 0.21, 0.39], "600 K": [0.18, 0.19, 0.21, 0.38], "900 K": [0.18, 0.18, 0.2, 0.37]}, "conductivity_mass_in_electron_masses": {"300 K": [0.43, 0.43, 0.45, 0.58], "600 K": [0.46, 0.46, 0.48, 0.6], "900 K": [0.51, 0.51, 0.52, 0.63]}, "seebeck_mass_in_electron_masses": {"300 K": [0.78, 0.78, 0.79, 0.88], "600 K": [0.81, 0.81, 0.82, 0.91], "900 K": [0.85, 0.85, 0.86, 0.97]}, "highest_power_factor_over_relaxation_time_1e10_W_per_m_K2_s": {"300 K": 1.8, "600 K": 6.2, "900 K": 11}, "doping_at_that_power_factor_per_cm3": {"300 K": 1e+21, "600 K": 1e+21, "900 K": 1e+21}, "seebeck_coefficient_at_that_power_factor_microvolt_per_K": {"300 K": -19, "600 K": -34, "900 K": -45}, "overlap_of_these_bands_eV": 0.45}, "ground_state": {"method": "r²SCAN", "program": "dft", "energy_above_hull_meV_per_atom": 0, "magnetic_order": "none"}, "notes_on_the_results": {"notes": ["The undoped crystal's own electrons and holes change the coefficient by 10 μV/K or more up to 10²⁰ per cm³ at 300 K, up to 10²¹ at 600 K and up to 10²¹ at 900 K, and the second set's often at heavier doping and lower temperature too. Those values, of which some even have their sign reversed, hang on the overlap, and on giving electrons and holes the same relaxation time. r²SCAN can close a real gap. HSE06 gives these bands no gap.", "The bands have an overlap of 0.45 eV, against an overlap of 0.43 eV without spin–orbit coupling. A narrow gap or an overlap can change much with the method, and these results with it.", "Within 0.3 eV of their bottom, the conduction bands have minima at M (3 valleys). Valleys with a barrier of under 15 meV between them count as one. Where two bands cross, the interpolation can make the crossing look like a valley.", "The sums count the calculated bands' states within 1.2 eV of the band edges, with BoltzTraP2's limit on the Fermi function's argument (fd._FD_XMAX) set to 60. For the second set, our script finds the mean squared velocity at each energy in bins of 0.005 meV, on up to eight randomly shifted k-meshes.", "BoltzTraP2 interpolated the bands from 811 k-points that symmetry leaves distinct, and misses further points near the edges by about 1 meV. The crystal's lattice planes lie up to 9.2 Å apart, so each k-point near a band edge was put on a line of 16 across the zone, at right angles to those planes. As a check, the sums were repeated with lines of half as many, and with a Fourier series that is smoother from one line to the next, and on a coarser mesh of the interpolated bands, each time with other random shifts. That changes the given tables of Seebeck coefficients and conductivities by 2% or less, with a coefficient's size taken as at least 86 μV/K and at most 500.", "If the real crystal has a gap, even HSE06 may leave it too narrow or closed, since the structure was relaxed without one, which can move the bonds that set it.", "The undoped values hang on the overlap, and the coefficient above all on the assumption that electrons and holes have the same relaxation time. At 300 K the two sets disagree even in its sign, so the bands alone don't settle it.", "The highest power factor is sought among the dopings of 10¹⁷ to 10²¹ per cm³ that give the coefficient the carriers' own sign, and leave the Fermi level within 0.5 eV of the overlap. At 300, 600 and 900 K it is still rising at one of those limits. At 300, 600 and 900 K its coefficient is under 100 μV/K in size, so the carriers' own conduction of heat would leave a poor thermoelectric.", "The remaining notes are on the crystal's structure and ground state.", "Learned potentials relaxed some other structures of this formula and put them higher, and DFT didn't calculate them, so one may still be lower."]}, "run_times": {"this_property": ["r²SCAN+SOC single point with band energies, 4 runs (6 atoms, 500 k-points): from 10 s (bands at 36 k-points) to 28 s (bands at 241 k-points) on 16 vCPUs, summing to 79 s.", "r²SCAN+SOC single point with band energies, 2 runs (6 atoms, 500 k-points): 2.2 min (bands at 156 k-points) and 3.0 min (bands at 155 k-points) on 4 vCPUs (Intel Xeon).", "BoltzTraP2, band interpolation and Boltzmann transport, 4 runs (6 atoms, 6 bands): from 26 s to 59 s (both of those: 811 irreducible k-points) on 4 vCPUs (AMD EPYC), summing to 3.0 min.", "BoltzTraP2, band interpolation and search for valleys (6 atoms, 6 bands, 506 irreducible k-points): 27 s on 4 vCPUs (Intel Xeon).", "Together these used 55 vCPU-minutes."]}}